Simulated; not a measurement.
{"property": "how strain changes a hop's barrier", "host": "hcp Ti", "formula": "Ti", "defect": "Zr on a site of Ti paired with a vacancy of Ti", "symbol": "Zr_Ti–v_Ti", "method": "Plane-wave PAW DFT, in a supercell of 96 sites with 4×4×3 k-points, Methfessel–Paxton smearing of 0.2 eV and the defect's own symmetry, at 0 K and without vibrations, dispersion or spin–orbit coupling. The starts are the lowest form and the highest saddle of the lowest path for long-range travel that a search with elastic bands had found in r²SCAN, without strain and with an older build. That path keeps the vacancy within 4.2 Å of the guest. PBEsol relaxed the atoms to 0.005 eV/Å without strain, and to 0.01 at each strain of the series. The saddle, to twice those forces, came from a minimum-mode search on 2×2×2 k-points that tested its curvature and order once but not its ends, and was mostly followed by relaxations across that mode and our own Newton steps along it. r²SCAN and RPBE each moved the atoms again, without strain. Each method has its own lattice and elastic constants, and its cutoff's middle is 390 eV in PBEsol, 450 eV in r²SCAN and 390 eV in RPBE. Each relaxed cell was searched for lower electronic states of that symmetry. A strained one starts from the unstrained structure and magnetic order, so another form may come lower under strain. Dipoles come from the stress less the perfect supercell's, averaged over the defect's own symmetry.", "known_error": "This kind missed its check against measurements. The main methods missed five measured migration volumes, all small and four of them in metals, by 93% of their mean size on average, and one in its sign. PBEsol came within 15% on average of ten activation volumes of diffusion in Cu, Ag, Au and Al, but those are mostly the vacancy's formation. Five interstitials' anisotropies at rest in bcc metals came within 4% on average, though four were measured only as one range. No compound or saddle's anisotropy was checked. The k-mesh suits the barrier and the migration volume, in which its error mostly cancels, but is coarse for each state's own relaxation volume and dipole. ", "definitions": "Strain and stress are positive in tension. The conventional cell's a lies along x and its b in the plane of x and y, and tensors are listed as xx, yy, zz, yz, xz and xy. The elastic dipole is minus the formation energy's slope in the strain, with the atoms' chemical potentials fixed. The relaxation volume is that energy's slope in the pressure, where 1 Å³ is 6.24 meV/GPa. It's the crystal's change of volume at a fixed number of sites. An atom's listed neighbours are only its nearest, and may leave out bonds that are over about a tenth longer. So these volumes and the series leave out the new site that a vacancy's atom may take elsewhere, which its formation volume and enthalpy would include. The barrier is the saddle's energy over the lowest form's, which needn't lie beside it, and leaves out the defect's formation. The migration dipole is the saddle's less the mean over the lowest form's orientations, and a positive migration volume means that pressure raises the barrier. Under biaxial strain the crystal is a film on the named plane with a free face, and under uniaxial stress a bar along the named direction with free sides, both by linear elasticity. Slopes are for the printed orientation under each equivalent plane or direction. The series takes at each sign the one that lowers the energy most, as if the defect could turn, and does so for the form and the saddle separately, so it gives the easiest copy of this hop, which needn't be enough for long-range travel. The barrier's slopes hold only while a strain splits the lowest form's orientations by less than kT.", "notes": ["In this host the slopes under biaxial strain or uniaxial stress may depend on the k-mesh. In three of eight repeats on a finer k-mesh in non-cubic metals, a single defect's slope under biaxial strain or uniaxial stress moved by 12 to 17%, while its volume held.", "Another saddle on the path lay within 0.15 eV of this one, and could become the highest under strain.", "Another form lay within 0.15 eV of the lowest, and could fall below it under strain.", "Another path's top lay within 0.15 eV of this saddle, and could come lower under strain.", "At a uniaxial strain of -1% in PBEsol, the lowest form may have changed its form, as an atom moved 0.44 Å."], "host_crystal": {"space_group": "P6_3/mmc", "a_b_c_Å": {"PBEsol": [2.901, 2.901, 4.589], "r²SCAN": [2.935, 2.935, 4.637], "RPBE": [2.967, 2.967, 4.695]}, "volume_per_atom_Å3": {"PBEsol": 16.72, "r²SCAN": 17.3, "RPBE": 17.89}, "bulk_modulus_GPa": {"PBEsol": 120, "r²SCAN": 118, "RPBE": 106}, "elastic_constants_in_PBEsol_GPa": {"C11": 178, "C12": 95, "C13": 82, "C33": 201, "C44": 41, "C66": 41}}, "lowest_form": {"structure_in_PBEsol": {"point_group_within_0.04_Å": "m", "in_words": "One Zr has 11 Ti at 2.83 to 3.04 Å, and lies 0.24 Å from a site of Ti, which in the perfect crystal has 12 neighbours at a mean 2.87 Å. A site of Ti, which in the perfect crystal has 12 neighbours at a mean 2.87 Å, is empty, with 1 Zr at 2.60 Å and 11 Ti at 2.78 to 3.00 Å from its middle.", "nearest_atoms_Å": ["Zr -0.68 0.39 -1.04", "Ti -0.77 0.45 3.26", "Ti 0.66 -2.05 3.29", "Ti 2.10 0.45 3.29", "Ti -0.77 2.24 1.10", "Ti -2.33 -0.46 1.10", "Ti 2.14 -2.86 1.04", "Ti 3.55 -0.43 1.04", "Ti 0.74 -2.13 -1.26", "Ti 2.21 0.42 -1.26", "Ti 2.05 2.15 1.04", "Ti -0.83 -2.85 1.04", "Ti 0.70 -0.41 -3.50", "Ti 0.70 2.99 -1.26", "Ti -2.24 -2.10 -1.26", "Ti -2.22 2.97 -1.25", "Ti -3.68 0.44 -1.25", "Ti -0.77 2.10 -3.55", "Ti -2.21 -0.39 -3.55"]}, "elastic_dipole_eV": {"PBEsol": [0.0, -0.8, -3.0, 0.7, -1.2, -0.7], "r²SCAN": [0.9, 0.1, -3.7, 0.8, -1.4, -0.7], "RPBE": [0.6, 0.0, -2.6, 0.7, -1.1, -0.5]}, "relaxation_volume_Å3": {"PBEsol": -1.6, "r²SCAN": -1.3, "RPBE": -1.0}}, "saddle": {"structure_in_PBEsol": {"point_group_within_0.04_Å": "1", "in_words": "One Zr has 11 Ti at 2.79 to 3.03 Å, and lies on a site of Ti, which in the perfect crystal has 12 neighbours at a mean 2.87 Å. One Ti lies between the sites, with 4 Ti at 2.63 to 2.73 Å. A site of Ti, which in the perfect crystal has 12 neighbours at a mean 2.87 Å, is empty, with 6 Ti at 2.75 to 2.85 Å, 1 Zr at 2.82 Å and 4 Ti at 3.00 to 3.07 Å from its middle. A site of Ti, which in the perfect crystal has 12 neighbours at a mean 2.87 Å, is empty, with 11 Ti at 2.77 to 3.05 Å from its middle.", "nearest_atoms_Å": ["Zr 1.56 -1.57 -0.86", "Ti -0.53 0.59 0.26", "Ti 0.26 2.73 1.57", "Ti -2.84 0.94 -0.96", "Ti 1.78 0.08 1.57", "Ti -1.34 -1.73 -0.92", "Ti 0.16 2.53 -3.08", "Ti -1.23 0.05 -3.03", "Ti 0.21 0.91 3.65", "Ti -2.64 0.92 3.68", "Ti -1.21 -1.56 3.71", "Ti 0.25 -2.35 1.48", "Ti 1.62 3.34 -0.81", "Ti -4.05 0.06 1.41", "Ti 1.64 0.13 -3.16", "Ti 3.05 0.95 -0.81", "Ti -2.66 -2.37 1.44", "Ti -1.29 3.33 -0.82", "Ti -2.58 2.60 1.43", "Ti 0.14 -2.48 -3.21"]}, "change_in_the_cell's_moment_μB": {"PBEsol": 0.0, "r²SCAN": 1.1, "RPBE": 1.0}, "guest's_moment_μB": {"PBEsol": 0.0, "r²SCAN": 0.0, "RPBE": 0.0}, "elastic_dipole_eV": {"PBEsol": [-0.5, -3.1, -2.3, 2.1, 3.3, 1.8], "r²SCAN": [1.2, -1.3, -2.1, 2.5, 4.0, 1.3], "RPBE": [0.9, -1.7, -1.5, 2.2, 3.4, 1.6]}, "relaxation_volume_Å3": {"PBEsol": -2.6, "r²SCAN": -1.0, "RPBE": -1.2}}, "hop": {"largest_moves_between_its_ends": "Ti by (1.4, 0.9, -2.2) Å", "barrier_eV": {"PBEsol": 0.62, "r²SCAN": 0.63, "RPBE": 0.64}, "migration_dipole_eV": {"PBEsol": [0.0, -2.7, 0.7, 2.1, 3.3, 1.8], "r²SCAN": [0.7, -1.8, 1.6, 2.5, 4.0, 1.3], "RPBE": [0.6, -2.0, 1.0, 2.2, 3.4, 1.6]}, "migration_volume_Å3": {"PBEsol": -1.0, "r²SCAN": 0.3, "RPBE": -0.2}, "slopes_of_the_barrier": {"meV_per_%_of_biaxial_strain": {"(0 0 1)": {"PBEsol": 34, "r²SCAN": 23, "RPBE": 22}}, "meV_per_%_of_strain_under_uniaxial_stress": {"[1 0 0]": {"PBEsol": -9, "r²SCAN": -10, "RPBE": -11}, "[1 1 0]": {"PBEsol": -3, "r²SCAN": 1, "RPBE": -3}, "[0 1 0]": {"PBEsol": 41, "r²SCAN": 31, "RPBE": 34}}}, "classical_rates_with_an_assumed_prefactor_of_1e13_per_s": {"at_400_°C": {"log10_of_hops_per_s": {"PBEsol": 8.3, "r²SCAN": 8.3, "RPBE": 8.2}, "factor_at_1_GPa_of_pressure": {"PBEsol": 1.1, "r²SCAN": 0.97, "RPBE": 1.0}, "range_of_the_methods_in_decades": 0.2}}}, "agreement_of_the_methods": "Each of the defect's volumes and slopes has 3 methods. Of the 6 that aren't close to zero, they differ on the sign of 1 (the migration volume), and their range is a median 37% of the largest size.", "series_in_PBEsol": {"hydrostatic_pressure": {"volume_change_%": [-1.5, 0.0, 1.5], "pressure_GPa": [1.85, 0.0, -1.74], "lowest_form": {"mean_distance_from_Zr_to_its_11_nearest_Ti_Å": [2.934, 2.945, 2.957], "mean_distance_from_an_empty_site_of_Ti_to_its_neighbours_Å": [2.835, 2.855, 2.876]}, "saddle": {"mean_distance_from_Zr_to_its_11_nearest_Ti_Å": [2.91, 2.924, 2.939], "mean_distance_from_an_empty_site_of_Ti_to_its_neighbours_less_any_that_has_left_its_site_Å": [2.871, 2.888, 2.906]}, "barrier_eV": [0.611, 0.622, 0.632]}, "biaxial_strain_on_(0 0 1)": {"strain_%": [-2.0, -1.0, 0.0, 1.0, 2.0], "stress_GPa": [-4.26, -2.1, 0.0, 2.02, 3.93], "volume_change_per_unit_strain": 1.18, "lowest_form": {"mean_distance_from_Zr_to_its_11_nearest_Ti_Å": [2.922, 2.932, 2.945, 2.96, 2.976], "mean_distance_from_an_empty_site_of_Ti_to_its_neighbours_Å": [2.829, 2.843, 2.855, 2.868, 2.88]}, "saddle": {"mean_distance_from_Zr_to_its_11_nearest_Ti_Å": [2.904, 2.914, 2.924, 2.936, 2.948], "mean_distance_from_an_empty_site_of_Ti_to_its_neighbours_less_any_that_has_left_its_site_Å": [2.861, 2.875, 2.888, 2.902, 2.914]}, "barrier_eV": [0.547, 0.586, 0.622, 0.652, 0.672]}, "uniaxial_stress_along_[1 0 0]_unless_another_is_named": {"strain_%": [-1.0, 0.0, 1.0], "stress_GPa": [-1.24, 0.0, 1.11], "volume_change_per_unit_strain": 0.34, "lowest_form": {"direction": ["[1 1 0]", null, "[1 0 0]"], "mean_distance_from_Zr_to_its_11_nearest_Ti_Å": [3.035, 2.945, 2.953], "mean_distance_from_an_empty_site_of_Ti_to_its_neighbours_Å": [2.832, 2.855, 2.859]}, "saddle": {"direction": ["[0 1 0]", null, "[1 0 0]"], "mean_distance_from_Zr_to_its_11_nearest_Ti_Å": [2.926, 2.924, 2.93], "mean_distance_from_an_empty_site_of_Ti_to_its_neighbours_less_any_that_has_left_its_site_Å": [2.886, 2.888, 2.893]}, "barrier_eV": [0.6, 0.622, 0.618]}}, "run_times": ["PBEsol relaxation and search for lower states of the perfect supercell, in the DFT code (96 atoms): 50 s on 32 vCPUs (AMD EPYC).", "PBEsol relaxation and search for lower states, in the DFT code (95 atoms): 919 s on 32 vCPUs (Intel Xeon).", "PBEsol relaxations and searches for lower states under strain of the perfect supercell, in the DFT code, 5 runs (96 atoms): 106 to 193 s each on 32 vCPUs (AMD EPYC).", "PBEsol relaxations and searches for lower states under strain, in the DFT code, 3 runs (95 atoms): 1,324 to 1,750 s each on 32 vCPUs (Intel Xeon).", "PBEsol saddle search, in the DFT code (95 atoms): 330 s on 32 vCPUs (AMD EPYC).", "PBEsol saddle search and search for lower states, in the DFT code (95 atoms): 664 s on 32 vCPUs (Intel Xeon).", "PBEsol saddle searches and searches for lower states under strain, in the DFT code, 3 runs (95 atoms): 1,047 to 2,637 s each on 32 vCPUs (AMD EPYC, Intel Xeon).", "r²SCAN relaxation and search for lower states of the perfect supercell, in the DFT code (96 atoms): 77 s on 32 vCPUs (AMD EPYC).", "r²SCAN relaxation and search for lower states, in the DFT code (95 atoms): 809 s on 32 vCPUs (AMD EPYC).", "r²SCAN saddle search and search for lower states, in the DFT code (95 atoms): 4,349 s on 32 vCPUs (AMD EPYC 9755).", "RPBE relaxation and search for lower states of the perfect supercell, in the DFT code (96 atoms): 51 s on 32 vCPUs (AMD EPYC).", "RPBE relaxation and search for lower states, in the DFT code (95 atoms): 644 s on 32 vCPUs (AMD EPYC 9755).", "RPBE saddle search and search for lower states, in the DFT code (95 atoms): 1,043 s on 32 vCPUs (AMD EPYC)."]}